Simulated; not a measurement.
{"formula": "TlCuCoCl6", "space_group": "P1", "property": "effective masses", "method": {"name": "r²SCAN+U+rVV10 without spin–orbit coupling or phonons, as the bare bands' conductivity masses, averaged over each edge's carriers at 300 K", "program": "The DFT code and BoltzTraP2 26.3.1"}, "notes": ["A carrier's mass is the harmonic mean over directions.", "The distance to the next band is the least at one k-point, among the states within 0.1 eV of the edge.", "The moments are held in their order, which a real crystal may have lost at 300 K. Another order, even of nearly the same energy, can halve or double a heavy mass.", "These masses can depend strongly on the U, and with the same U two codes differed by a quarter in one of our tests. Real carriers in such a crystal may hop as small polarons, which are left out.", "The remaining notes are on the crystal's structure and ground state.", "r²SCAN binds monovalent Cu in halides too weakly against divalent Cu and the metal, by 0.3 to 0.5 eV for each Cu atom in our tests against measurement. So it makes the real CuCl, CuBr and CuI unstable, and halides with less Cu too stable.", "r²SCAN+U+rVV10 can choose the wrong magnetic order, or give one to a crystal that really has none.", "With a U, an order of the d orbitals can distort a crystal far more than it really does."], "caution": "Some of these results are doubtful; see the notes after them.", "values": {"electron_mass_mₑ": 7.0, "electron_masses_by_direction_mₑ": {"at 10° from [01−1]": 4.5, "at 11° from [1−1−1]": 8.1, "at 6° from a": 12}, "electron_density_of_states_mass_mₑ": 5.9, "effective_density_of_conduction_states_at_300_K_per_cm3": 3.6e+20, "distance_to_the_next_conduction_band_of_its_spin_eV": 0.04, "hole_mass_mₑ": 2.7, "hole_masses_by_direction_mₑ": {"at 7° from [011]": 1.7, "at 3° from [01−1]": 2.8, "at 7° from the normal to the bc plane": 6.8}, "hole_density_of_states_mass_mₑ": 3.1, "effective_density_of_valence_states_at_300_K_per_cm3": 1.3e+20, "distance_to_the_next_valence_band_of_its_spin_eV": 0.15}, "structure": {"cell": {"a": 6.143, "b": 8.856, "c": 8.898, "alpha": 77.33, "beta": 70.13, "gamma": 70.37}, "sites": [["Tl", "1a", 0, 0, 0], ["Tl", "1a", 0.4963, 0.47, 0.5314], ["Cu", "1a", 0.2522, 0.0495, 0.4306], ["Cu", "1a", 0.7483, 0.5665, 0.9491], ["Co", "1a", 0.2706, 0.3945, 0.0967], ["Co", "1a", 0.7285, 0.9054, 0.6053], ["Cl", "1a", 0.0381, 0.3093, 0.355], ["Cl", "1a", 0.0446, 0.9297, 0.3396], ["Cl", "1a", 0.0938, 0.2823, 0.9543], ["Cl", "1a", 0.4339, 0.8616, 0.9036], ["Cl", "1a", 0.4363, 0.1481, 0.555], ["Cl", "1a", 0.4825, 0.5159, 0.1934], ["Cl", "1a", 0.5194, 0.807, 0.4797], ["Cl", "1a", 0.5589, 0.4443, 0.8509], ["Cl", "1a", 0.5663, 0.097, 0.1394], ["Cl", "1a", 0.9055, 0.0425, 0.72], ["Cl", "1a", 0.9524, 0.6599, 0.0681], ["Cl", "1a", 0.9552, 0.6432, 0.6881]], "relaxed_in": "r²SCAN+U+rVV10 (U = 2.3 eV on Co)", "starting_structure": "a calculated one from the Alexandria database"}, "ground_state": {"method": "r²SCAN+U+rVV10", "program": "dft", "energy_above_hull_meV_per_atom": 64, "magnetic_order": "antiferromagnetic", "kind_of_order_is_decided_in_this_method": false}, "notes_on_the_results": {"notes": ["The gap of these bands, 0.62 eV, is well under HSE06's, 1.29, but HSE06 can overstate the gaps of such compounds, so either may be the nearer.", "The magnetic cell is twice as large as the crystal's primitive cell. That folds the bands, so the next band can be the same one, brought from another wavevector.", "The remaining notes are on the crystal's structure and ground state.", "The crystal's structure is within 0.1 Å of space group C2.", "The crystal's relaxation began in space group P312 with 9 atoms in the primitive cell, and didn't keep that symmetry.", "The magnetic order is undecided, since the states that were compared may fill their orbitals differently.", "Against the structure on which the magnetic orders were first compared, the lowest one's relaxation strains the crystal by up to 2.3% and shifts atoms by up to 0.39 Å.", "The crystal has moments on Cu, which has no U, and in our tests on such compounds the gap in r²SCAN+U+rVV10 was typically a third of HSE06's."], "on_the_method": {"known_error": "We have no test on magnets or on bands as narrow as its electrons', whose masses depend strongly on the functional and the U, and whose real carriers often hop as small polarons."}}, "run_times": {"this_property": ["r²SCAN+U+rVV10 single point with band energies, 11 runs (36 atoms, 60 k-points, spin-polarised): from 78 s (bands at 1 k-point) to 25 min (bands at 141 k-points) on 16 vCPUs, summing to 74 min.", "BoltzTraP2, band interpolation and Boltzmann transport (36 atoms, 14 bands, 564 irreducible k-points): 19 s on 4 vCPUs (Intel Xeon).", "Together these used 20 vCPU-hours."]}}